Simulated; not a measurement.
{"molecule": "TiOCl2", "what": "The cross section and rate for the ionisation of dichlorooxotitanium by electrons, with its polarisability, in the gas", "formula": "Cl2OTi", "about": "Each species is calculated as one molecule in vacuum, in its lowest form found. Molecules are chosen to fill series, and some have never been made.", "series": ["The ions of MOCl2, in the gas", "The ions of Ti(O)X2, in the gas", "The ions of TiOClₙ, in the gas"], "method": {"structure": "The lowest form found of the neutral, a singlet, from starts that the learned potential OrbMol-v2 proposed. It was relaxed in ωB97X-D3(BJ), in PySCF.", "cross_section": "The binary-encounter-Bethe (BEB) model of Kim and Rudd (Phys. Rev. A 50, 3954), a formula with no fitted constant, on the binding and kinetic energies of Hartree–Fock orbitals from PySCF 2.15.1. Those are in def2-TZVP. The level with the largest share (95%) of the orbital that ωB97X-D3(BJ)'s ion lacks is moved to ωB97M-V's vertical ionisation energy, as is any that lies above that, and the others keep Hartree–Fock's energies, which are often too deep. The rates depend strongly on those levels, so they're rougher than the peak. It's the total over all the ions that a collision gives, but leaves out excitation followed by autoionisation. Orbitals of like energies are listed together. Atoms beyond Ne have that basis uncontracted, and SBKJC core potentials, after Huo and Kim (Chem. Phys. Lett. 319, 576). Ionisation from those cores is left out.", "on_G₀W₀'s_levels": "The same sum, on ωB97X-D3(BJ)'s orbitals in that basis, with their binding energies from PySCF's G₀W₀ (density-fitted, by analytic continuation), and with no level moved. Each estimates a band of the photoelectron spectrum, without spin–orbit coupling, though beyond about 20 eV a real band often breaks up into satellites. Levels that DFT puts deeper than 40 eV only keep DFT's energies, and are marked so. A level's make-up is Löwdin's, in the free atoms' orbitals.", "dipole_and_polarisability": "ωB97M-V without its VV10 term, in PySCF, with all electrons in x2c-TZVPPall and diffuse functions. The polarisability is the electronic part alone, from the dipole in small static fields."}, "checks_against_measurements": ["On 1 measured peak cross section of a transition metal's compound, BEB on Hartree–Fock's levels is off by 0.30 Å² (2.0%), but that is too few to judge. BEB on G₀W₀'s levels is off by 9.7%.", "The rates, and the cross sections away from the peak, aren't checked.", "On 23 measured first photoelectron bands of transition metals' compounds (mostly closed shells), G₀W₀ is off by a mean of 0.25 eV (2.6%) and at most 0.7 eV, which passes the limit of 5% that was set beforehand. Their deeper levels aren't checked.", "On 16 measured polarisabilities (of hydrides, halides, three metallocenes and OsO4), ωB97M-V is off by a mean of 0.31 Å³ (3.6%), which passes the limit of 6% that was set beforehand, as do its trends. It had no case like this one, so this counts as unchecked."], "vertical_ionisation_energy_eV": {"ωB97M-V": 11.83, "PBE0-D3(BJ)": 11.41, "r²SCAN-D4": 11.15, "B2GP-PLYP-D3(BJ)": 12.29, "CCSD(T)": 11.87}, "Hartree–Fock_orbitals_[binding_eV,kinetic_eV,electrons]": [[12.7, 28.7, 2, "moved to the ionisation energy"], [13.2, 27.6, 2], [13.3, 23.2, 4], [13.8, 31.8, 2], [14.8, 58.6, 2], [14.9, 27.1, 2], [15.3, 51.1, 2], [15.4, 72.0, 2], [29.5, 16.0, 4], [33.8, 85.4, 2], [54.3, 65.7, 6], [84.5, 37.4, 2], [560.4, 794.6, 2]], "BEB_cross_section_Å²": {"12 eV": 0.0149, "15 eV": 0.786, "20 eV": 3.31, "30 eV": 6.6, "50 eV": 9.38, "70 eV": 10.1, "100 eV": 9.93, "200 eV": 8.06, "500 eV": 4.82, "1000 eV": 2.95}, "its_peak": {"eV": 78, "Å²": 10.1}, "BEB_rate_coefficient_for_Maxwellian_electrons_m³_per_s": {"kT = 2 eV": {"value": 1.1e-16, "with_the_methods'_highest_and_lowest_ionisation_energies": [1e-16, 1.3e-16]}, "kT = 3 eV": {"value": 1.3e-15, "with_the_methods'_highest_and_lowest_ionisation_energies": [1.2e-15, 1.4e-15]}, "kT = 5 eV": {"value": 1.1e-14, "with_the_methods'_highest_and_lowest_ionisation_energies": [1e-14, 1.1e-14]}, "kT = 10 eV": {"value": 6.4e-14, "with_the_methods'_highest_and_lowest_ionisation_energies": [6.3e-14, 6.6e-14]}}, "on_G₀W₀'s_levels": {"G₀W₀_levels_[binding_eV,kinetic_eV,electrons,make-up]": [[11.9, 30.9, 2, "84% Cl 3p"], [12.3, 32.2, 2, "82% Cl 3p"], [12.4, 23.3, 2, "95% Cl 3p"], [12.6, 25.9, 2, "85% Cl 3p"], [12.7, 32.4, 2, "79% Cl 3p"], [13.6, 60.5, 2, "65% O 2p, 24% Ti 3d"], [13.7, 35.2, 2, "69% Cl 3p"], [13.7, 68.2, 2, "49% O 2p, 25% Ti 3d"], [13.9, 53.8, 2, "45% O 2p, 29% Ti 3d"], [24.8, 16.4, 4, "91% Cl 3s"], [28.3, 87.0, 2, "81% O 2s"], [46.7, 64.7, 6, "97% Ti 3p", "DFT's"], [71.8, 36.8, 2, "97% Ti 3s", "DFT's"], [524.0, 793.8, 2, "100% O 1s", "DFT's"]], "BEB_cross_section_Å²": {"12 eV": 0.00811, "15 eV": 1.35, "20 eV": 4.13, "30 eV": 7.73, "50 eV": 10.7, "70 eV": 11.4, "100 eV": 11.2, "200 eV": 9.01, "500 eV": 5.37, "1000 eV": 3.27}, "its_peak": {"eV": 77, "Å²": 11.4}, "BEB_rate_coefficient_for_Maxwellian_electrons_m³_per_s": {"kT = 2 eV": 1.6e-16, "kT = 3 eV": 1.8e-15, "kT = 5 eV": 1.4e-14, "kT = 10 eV": 7.6e-14}, "agreement": "Its first level, at 11.90 eV, is 1% above ωB97M-V's vertical ionisation energy. Its peak is 13% above that on Hartree–Fock's levels, and its rate at kT = 3 eV is 37% above theirs."}, "in_ωB97M-V": {"dipole_moment_D": 0.58, "mean_polarisability_Å³": 9.34}, "atoms_in_ωB97X-D3(BJ)_Å": "Ti 0.000 0.000 0.000; O -0.345 0.680 -1.379; Cl -1.621 -0.002 1.516; Cl 2.075 -0.759 0.214", "run_times": ["ωB97X-D3(BJ) relaxations of a neutral species, with its vibrations, and its single points in four functionals and with spin–orbit coupling, and its ions at that structure, its Hartree–Fock orbitals and its dipole in small fields, in PySCF (4 atoms): 322 s on 4 vCPUs (AMD EPYC).", "ωB97X-D3(BJ) single points of a neutral and its cation, with the neutral's Hartree–Fock orbitals and G0W0 levels, in PySCF (4 atoms): 34 s on 4 vCPUs (Intel Xeon)."]}